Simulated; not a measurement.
{"formula": "ScAu2Zn3", "space_group": "P6/mmm", "property": "Bader charges", "method": {"name": "r²SCAN, with Bader's analysis of the density", "program": "our DFT code", "known_error": "In our tests on over 100 crystals, our DFT code's and VASP's mean charges of an element differed by 0.01 e in the median, and by about 0.3 e at most, in perchlorates, where our DFT code's match a calculation with all the electrons."}, "notes": ["A Bader charge is not an oxidation state: in a salt it's usually smaller, and in an alloy it also counts how the atoms share the space.", "Our own script averages the atoms' charges, and gives any maximum of the density on a bond between two like atoms of a non-metal or metalloid to those atoms.", "Electrons between the atoms, as in an electride, count as an atom's unless the density has a maximum there.", "The values leave out spin–orbit coupling."], "structure": {"cell": {"a": 5.126, "c": 4.457}, "sites": [["Sc", "1a", 0, 0, 0], ["Au", "2c", "1/3", "2/3", 0], ["Zn", "3g", 0.5, 0, 0.5]], "relaxed_in": "r²SCAN", "starting_structure": "a calculated one from the Alexandria database"}, "values": {"mean_charges_e": {"Sc": 1.63, "Au": -1.02, "Zn": 0.13}, "mean_basin_volumes_Å3": {"Sc": 12.7, "Au": 21.9, "Zn": 15.0}}, "ground_state": {"method": "r²SCAN", "program": "our DFT code", "energy_above_hull_meV_per_atom": 25, "magnetic_order": "none"}, "run_times": {"this_property": ["Our DFT code, r²SCAN single point with Bader charges (6 atoms, 1,100 k-points): 16 s on 4 vCPUs (AMD EPYC)."]}}